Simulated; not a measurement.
{"formula": "Ti4SnO10", "space_group": "P-1", "property": "spin–orbit splittings at the band edges", "method": {"name": "r²SCAN with spin–orbit coupling", "program": "dft", "known_error": "In our tests on 11 semiconductors with no atom heavier than tellurium, r²SCAN's split-off energies were typically 5% under the measured ones (in Carrier and Wei, arXiv:cond-mat/0403409), while its gaps are usually too narrow, and its spin splittings have had only one test against measurement (Sakano et al., arXiv:1205.3005)."}, "notes": ["The bands, and so the gap, were made self-consistent with spin–orbit coupling, with no atom moved.", "The crystal has an inversion, which with time reversal keeps every level twofold, so no band's spins are split.", "The remaining notes are on the crystal's structure and ground state.", "The gap in r²SCAN is typically 20 to 30% too narrow, by our tests."], "structure": {"cell": {"a": 4.641, "b": 5.525, "c": 12.885, "alpha": 101.91, "beta": 90.05, "gamma": 90.03}, "sites": [["Ti", "1a", 0, 0, 0], ["Ti", "1e", 0.5, 0.5, 0], ["Ti", "2i", 0.0006, 0.5774, 0.4009], ["Ti", "2i", 0.4835, 0.9136, 0.5986], ["Ti", "2i", 0.4972, 0.2968, 0.1996], ["Sn", "2i", 0.0023, 0.7988, 0.2011], ["O", "2i", 0.1949, 0.3458, 0.4625], ["O", "2i", 0.1959, 0.1449, 0.6542], ["O", "2i", 0.2004, 0.5324, 0.265], ["O", "2i", 0.1998, 0.7443, 0.0555], ["O", "2i", 0.1988, 0.9362, 0.8642], ["O", "2i", 0.3018, 0.2481, 0.0624], ["O", "2i", 0.2985, 0.6488, 0.6614], ["O", "2i", 0.3084, 0.8442, 0.4604], ["O", "2i", 0.3179, 0.0449, 0.2625], ["O", "2i", 0.3171, 0.4443, 0.8607]], "relaxed_in": "r²SCAN", "starting_structure": "a calculated one from the Materials Project"}, "values": {"r²SCAN_gap_without_the_coupling_eV": 2.29, "r²SCAN_gap_with_the_coupling_eV": 2.29, "valence_top_at": "Γ", "conduction_bottom_at": "Γ", "valence_spin_splitting_meV": 0, "valence_spin_splitting_coefficient_α_eV_Å": 0, "conduction_spin_splitting_meV": 0, "conduction_spin_splitting_coefficient_α_eV_Å": 0}, "ground_state": {"method": "r²SCAN", "program": "dft", "energy_above_hull_meV_per_atom": 30, "magnetic_order": "none"}, "notes_on_the_results": {"notes": ["Without the coupling, neither edge is a threefold level that lies clear of the other bands, so no split-off energy is given."]}, "run_times": {"this_property": ["r²SCAN+SOC single point with band energies (30 atoms, 32 k-points, with a search for the band edges over many further k-points): 33 s on 16 vCPUs (AMD EPYC)."]}}